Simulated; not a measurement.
{"formula": "TlH4Cl", "space_group": "C2/m", "property": "band gap", "method": {"name": "HSE06, without phonons or spin–orbit coupling, but for the values that name the coupling", "program": "dft", "known_error": "In our tests on ten halides of Tl or Pb, HSE06 without spin–orbit coupling missed the measured gap by 0.3 eV on average, either way."}, "notes": ["The change that spin–orbit coupling makes to the gap is from HSE06 made self-consistent with it.", "In our tests on five halides of Tl or Pb, HSE06's gap with the coupling was 0.4 to 1.0 eV narrower than the measured one.", "Coordinates of k are in the reciprocal axes of the conventional cell."], "values": {"band_gap_eV": 3.79, "gap_type": "indirect, but nearly direct", "valence_top_at": "zone-boundary point k = (0, 0, 0.5)", "conduction_bottom_at": "zone-boundary point k = (0.5, 0.5, 0)", "least_direct_gap_eV": 3.82, "least_direct_gap_at": "zone-boundary point k = (0.5, 0.5, 0)", "band_gap_with_spin_orbit_eV": 3.41, "gap_type_with_spin_orbit": "direct, or nearly so", "least_direct_gap_with_spin_orbit_eV": 3.41}, "structure": {"cell": {"a": 11.122, "b": 4.378, "c": 4.421, "beta": 112.39}, "sites": [["Tl", "2a", 0, 0, 0], ["H", "4i", 0.2334, 0, 0.7206], ["H", "4i", 0.2822, 0, 0.8928], ["Cl", "2d", 0, 0.5, 0.5]], "relaxed_in": "r²SCAN+rVV10", "starting_structure": "a calculated one from the Alexandria database"}, "ground_state": {"method": "r²SCAN+rVV10", "program": "dft", "energy_above_hull_meV_per_atom": 59, "band_gap_eV": 3.28, "band_gap_with_spin_orbit_eV": 2.88, "magnetic_order": "none"}, "notes_on_the_results": {"notes": ["The remaining notes are on the crystal's structure and ground state.", "The crystal's relaxation began in space group P-1 with 6 atoms in the primitive cell, and ended within 0.03 Å of the higher symmetry of space group C2/m."]}, "run_times": {"this_property": ["HSE06 single point with band energies, 2 runs (6 atoms): 7 s (60 k-points, bands at 6 k-points) and 7 s (32 k-points, bands at 2 k-points) on 16 vCPUs (Intel Xeon).", "HSE06+SOC single point with band energies (6 atoms, 32 k-points, bands at 2 k-points): 21 s on 16 vCPUs (Intel Xeon).", "Together these used 9.3 vCPU-minutes."]}}